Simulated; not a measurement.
{"material": "Bi(0001) on Li₂SiO₃(100) (lithium metasilicate structure)", "family": "metal films on oxides and halides", "design": {"metal": "Bi(0001)", "substrate": "Li2SiO3(100)"}, "interface": "Bi(0001) on Li₂SiO₃(100) (lithium metasilicate structure)", "metal_structure": "α-arsenic", "model": "A clean film on a clean face, at 0 K. It is strained to a common cell with at least six of its atoms to a layer, and never to a smaller one or a multiple of that, even where the two lattices match, so it usually meets the face at many different sites. The work of adhesion is the work to part them, or twice the metal's surface energy if that is less. The contact angle follows from it by the Young–Dupré equation.", "method": "r²SCAN+rVV10 with PAW, in the DFT code. The learned potential PET-MAD searched for the face's reconstruction and the film's placing, and DFT relaxed the lowest that it found, with the ceramic's lower half held and the film's outer layers rigid. There is no dipole correction. Each material's crystal, the ceramic's surface energy and the metal's were calculated once beforehand, and aren't among this design's timed runs. The crystals are from the DFT code, and a surface energy whose method isn't given above is from the DFT code.", "check_against_measurements": {"summary": "The work of adhesion was compared with published wetting, mostly read at second hand (Harding 1970, Ogino 1973, Li 1992, Gladkikh 2015, and others). Nearly all is of liquid drops, whose works were divided by 0.78, the median ratio of the liquids' measured tensions to the calculated surface energies. On 46 pairs, changes were 0.73 J/m² off, against 0.84 for predicting none, but changes of substrate alone were no better than predicting none, and Fe, Co and Ni on silica came out about 1 J/m² too low. So the least change is supported only for a change of metal. A single contact angle, fitted to all pairs, does better, at 0.60. Pairs that reacted in the laboratory were left out, though some are allowed here, such as Ti on MgO. The angle was not scored, and the height and the barrier are unchecked. Three pairs that were found later, on Y₂O₃ and BaTiO₃, were missed by 0.4 to 0.6 J/m², and leave those figures nearly as they are. Only 16 of the listed crystals were compared, so the rest are unchecked, as are films of Sb, Bi and compounds.", "properties": {"work of adhesion": {"bar": "missed, with an error in a change of 0.73 J/m² where at most 0.45 was allowed, and 73% of signs right where 80% were needed", "least_change_taken_as_resolved": "0.8 J/m²"}}, "failed": {"a work of adhesion's change between two substrates": "an error in a change of 0.68 J/m², against a bar of 0.45 and 0.60 for predicting no change"}}, "warnings": ["There is no spin–orbit coupling, which weakens the bonds of metallic bismuth, and lowers the conduction edge of a compound of lead or bismuth."], "work_of_adhesion_J_per_m2": 0.23, "work_to_part_J_per_m2": 0.23, "work_to_part_before_sides_relax_J_per_m2": 0.24, "work_to_part_by_PET_MAD_J_per_m2": 0.08, "given_back_as_sides_relax_J_per_m2": {"film": 0.0, "ceramic": 0.0}, "contact_angle_degrees": 105, "metal_surface_energy_J_per_m2": 0.31, "ceramic_surface_energy_mean_of_both_faces_J_per_m2": 0.81, "first_layer_above_highest_ceramic_atom_angstrom": 2.94, "first_layer_to_nearest_ceramic_atom": {"Bi–Li": {"least_angstrom": 3.07, "mean_angstrom": 3.36, "film_atoms": 7, "film_atoms_near_the_least": 4, "near_means_within_angstrom": 0.35}, "Bi–O": {"least_angstrom": 3.22, "mean_angstrom": 3.45, "film_atoms": 7, "film_atoms_near_the_least": 5, "near_means_within_angstrom": 0.35}, "Bi–Si": {"least_angstrom": 4.43, "mean_angstrom": 4.71, "film_atoms": 7, "film_atoms_near_the_least": 4, "near_means_within_angstrom": 0.35}}, "in_the_top_angstrom_of_a_cell_of_the_bare_face": "2 Li and 2 O", "area_angstrom2": 124.2, "film_principal_strains": [0.0528, -0.0481], "angle_as_laid_between_film_shortest_in_plane_bond_and_face_shortest_repeat_degrees": 0.0, "k_mesh": [6, 1, 1], "electron_barrier_with_HSE06_edges_eV": 3.99, "ceramic_HSE06_gap_on_its_mesh_eV": 7.24, "barrier_range_over_the_middle_atoms_eV": 0.18, "barrier_definition": "The bulk's HSE06 conduction edge, lined up on the electrostatic potential at the slab's middle atoms, less the slab's r²SCAN+rVV10 Fermi level. The range is the span of those atoms' line-ups. That span is between single sites of a thin, relaxed slab, and isn't the mean's error. In 173 test designs the innermost atoms alone moved the mean by at most about 0.25 eV.", "crystals": ["Li₂SiO₃ is indexed in Cmc21, with a = 9.319 Å, b = 5.339 Å, c = 4.650 Å, as DFT relaxed it. It started from the Crystallography Open Database's entry 1572506, which PET-MAD relaxed first.", "Bi is indexed in R-3m, with a = 4.521 Å, c = 12.034 Å, as DFT relaxed it. It started from the Crystallography Open Database's entry 9009658, which PET-MAD relaxed first."], "structure_relaxed_by_PET_MAD": {"cell_angstrom": [[0.0, 4.65, 0.0], [-26.697, 0.0, 0.0], [0.0, 0.0, 31.937]], "elements": ["Li", "Li", "Li", "Li", "Li", "Li", "Li", "Li", "Li", "Li", "O", "O", "O", "O", "O", "O", "O", "O", "O", "O", "Si", "Si", "Si", "Si", "Si", "Si", "Si", "Si", "Si", "Si", "O", "O", "O", "O", "O", "O", "O", "O", "O", "O", "O", "O", "O", "O", "O", "O", "O", "O", "O", "O", "Li", "Li", "Li", "Li", "Li", "Li", "Li", "Li", "Li", "Li", "Li", "Li", "Li", "Li", "Li", "Li", "Li", "Li", "Li", "Li", "O", "O", "O", "O", "O", "O", "O", "O", "O", "O", "Si", "Si", "Si", "Si", "Si", "Si", "Si", "Si", "Si", "Si", "O", "O", "O", "O", "O", "O", "O", "O", "O", "O", "O", "O", "O", "O", "O", "O", "O", "O", "O", "O", "Li", "Li", "Li", "Li", "Li", "Li", "Li", "Li", "Li", "Li", "Bi", "Bi", "Bi", "Bi", "Bi", "Bi", "Bi", "Bi", "Bi", "Bi", "Bi", "Bi", "Bi", "Bi", "Bi", "Bi", "Bi", "Bi", "Bi", "Bi", "Bi", "Bi", "Bi", "Bi", "Bi", "Bi", "Bi", "Bi", "Bi", "Bi", "Bi", "Bi", "Bi", "Bi", "Bi", "Bi", "Bi", "Bi", "Bi", "Bi", "Bi", "Bi"], "positions_angstrom": [[-4.538, 2.305, 5.5], [-9.878, 2.305, 5.5], [-15.217, 2.305, 5.5], [-20.556, 2.305, 5.5], [-25.896, 2.305, 5.5], [-0.801, 4.63, 5.5], [-6.14, 4.63, 5.5], [-11.48, 4.63, 5.5], [-16.819, 4.63, 5.5], [-22.159, 4.63, 5.5], [-4.352, 0.438, 5.651], [-9.691, 0.438, 5.651], [-15.03, 0.438, 5.651], [-20.37, 0.438, 5.651], [-25.709, 0.438, 5.651], [-0.987, 2.763, 5.651], [-6.327, 2.763, 5.651], [-11.666, 2.763, 5.651], [-17.006, 2.763, 5.651], [-22.345, 2.763, 5.651], [-1.743, 2.358, 6.988], [-7.082, 2.358, 6.988], [-12.422, 2.358, 6.988], [-17.761, 2.358, 6.988], [-23.1, 2.358, 6.988], [-3.597, 0.033, 6.988], [-8.936, 0.033, 6.988], [-14.276, 0.033, 6.988], [-19.615, 0.033, 6.988], [-24.954, 0.033, 6.988], [-2.046, 0.701, 6.983], [-7.385, 0.701, 6.983], [-12.724, 0.701, 6.983], [-18.064, 0.701, 6.983], [-23.403, 0.701, 6.983], [-3.294, 3.026, 6.983], [-8.633, 3.026, 6.983], [-13.973, 3.026, 6.983], [-19.312, 3.026, 6.983], [-24.652, 3.026, 6.983], [-1.012, 2.736, 8.359], [-6.351, 2.736, 8.359], [-11.69, 2.736, 8.359], [-17.03, 2.736, 8.359], [-22.369, 2.736, 8.359], [-4.328, 0.411, 8.359], [-9.667, 0.411, 8.359], [-15.007, 0.411, 8.359], [-20.346, 0.411, 8.359], [-25.686, 0.411, 8.359], [-0.838, 0.006, 8.622], [-6.178, 0.006, 8.622], [-11.517, 0.006, 8.622], [-16.856, 0.006, 8.622], [-22.196, 0.006, 8.622], [-4.501, 2.331, 8.622], [-9.841, 2.331, 8.622], [-15.18, 2.331, 8.622], [-20.52, 2.331, 8.622], [-25.859, 2.331, 8.622], [-1.836, 2.336, 10.041], [-7.174, 2.337, 10.041], [-12.515, 2.335, 10.039], [-17.858, 2.333, 10.04], [-23.193, 2.335, 10.043], [-3.504, 0.011, 10.04], [-8.842, 0.01, 10.04], [-14.184, 0.008, 10.038], [-19.527, 0.009, 10.044], [-24.862, 0.009, 10.043], [-1.645, 0.408, 10.318], [-6.983, 0.41, 10.318], [-12.323, 0.409, 10.316], [-17.662, 0.407, 10.318], [-23.002, 0.407, 10.317], [-3.699, 2.736, 10.318], [-9.039, 2.734, 10.316], [-14.375, 2.733, 10.316], [-19.718, 2.732, 10.317], [-25.059, 2.733, 10.323], [-4.414, 2.363, 11.696], [-9.754, 2.36, 11.694], [-15.092, 2.356, 11.691], [-20.433, 2.359, 11.696], [-25.775, 2.358, 11.7], [-0.929, 0.034, 11.696], [-6.265, 0.038, 11.696], [-11.605, 0.034, 11.692], [-16.943, 0.031, 11.694], [-22.285, 0.034, 11.696], [-4.713, 0.705, 11.708], [-10.054, 0.703, 11.707], [-15.388, 0.698, 11.7], [-20.733, 0.701, 11.707], [-26.074, 0.7, 11.71], [-0.631, 3.026, 11.709], [-5.966, 3.03, 11.708], [-11.307, 3.027, 11.705], [-16.643, 3.023, 11.703], [-21.985, 3.026, 11.708], [-3.655, 2.772, 13.031], [-8.995, 2.77, 13.028], [-14.334, 2.763, 13.028], [-19.666, 2.766, 13.026], [-25.021, 2.765, 13.038], [-1.689, 0.443, 13.031], [-7.025, 0.448, 13.029], [-12.366, 0.44, 13.029], [-17.693, 0.439, 13.033], [-23.05, 0.441, 13.026], [-3.475, 4.64, 13.192], [-8.808, 4.643, 13.186], [-14.156, 4.635, 13.168], [-19.487, 4.638, 13.195], [-24.831, 4.636, 13.193], [-1.87, 2.314, 13.184], [-7.205, 2.319, 13.188], [-12.547, 2.315, 13.177], [-17.888, 2.309, 13.178], [-23.226, 2.315, 13.192], [-30.781, 5.942, 16.518], [-26.966, 3.96, 16.498], [-23.154, 6.619, 16.542], [-19.346, 4.628, 16.572], [-15.536, 7.295, 16.537], [-11.713, 5.284, 16.538], [-34.585, 3.278, 16.55], [-32.012, 3.547, 18.13], [-28.21, 6.212, 18.102], [-24.414, 4.23, 18.122], [-20.603, 6.892, 18.157], [-16.774, 4.902, 18.153], [-12.965, 7.547, 18.138], [-35.835, 5.544, 18.141], [-33.093, 6.13, 20.813], [-29.279, 4.137, 20.813], [-25.466, 6.794, 20.813], [-21.652, 4.801, 20.813], [-17.838, 7.458, 20.813], [-14.024, 5.465, 20.813], [-10.21, 3.472, 20.813], [-30.551, 6.351, 22.426], [-26.737, 4.358, 22.426], [-22.923, 7.015, 22.426], [-19.109, 5.022, 22.426], [-15.295, 7.68, 22.426], [-11.481, 5.687, 22.426], [-34.365, 3.694, 22.426], [-31.822, 3.915, 24.824], [-28.008, 6.572, 24.824], [-24.194, 4.58, 24.824], [-20.38, 7.237, 24.824], [-16.566, 5.244, 24.824], [-12.753, 7.901, 24.824], [-35.636, 5.908, 24.824], [-33.093, 6.13, 26.437], [-29.279, 4.137, 26.437], [-25.466, 6.794, 26.437], [-21.652, 4.801, 26.437], [-17.838, 7.458, 26.437], [-14.024, 5.465, 26.437], [-10.21, 3.472, 26.437]]}, "structure_relaxed_by_DFT": {"cell_angstrom": [[0.0, 4.65, 0.0], [-26.697, 0.0, 0.0], [0.0, 0.0, 31.937]], "elements": ["Li", "Li", "Li", "Li", "Li", "Li", "Li", "Li", "Li", "Li", "O", "O", "O", "O", "O", "O", "O", "O", "O", "O", "Si", "Si", "Si", "Si", "Si", "Si", "Si", "Si", "Si", "Si", "O", "O", "O", "O", "O", "O", "O", "O", "O", "O", "O", "O", "O", "O", "O", "O", "O", "O", "O", "O", "Li", "Li", "Li", "Li", "Li", "Li", "Li", "Li", "Li", "Li", "Li", "Li", "Li", "Li", "Li", "Li", "Li", "Li", "Li", "Li", "O", "O", "O", "O", "O", "O", "O", "O", "O", "O", "Si", "Si", "Si", "Si", "Si", "Si", "Si", "Si", "Si", "Si", "O", "O", "O", "O", "O", "O", "O", "O", "O", "O", "O", "O", "O", "O", "O", "O", "O", "O", "O", "O", "Li", "Li", "Li", "Li", "Li", "Li", "Li", "Li", "Li", "Li", "Bi", "Bi", "Bi", "Bi", "Bi", "Bi", "Bi", "Bi", "Bi", "Bi", "Bi", "Bi", "Bi", "Bi", "Bi", "Bi", "Bi", "Bi", "Bi", "Bi", "Bi", "Bi", "Bi", "Bi", "Bi", "Bi", "Bi", "Bi", "Bi", "Bi", "Bi", "Bi", "Bi", "Bi", "Bi", "Bi", "Bi", "Bi", "Bi", "Bi", "Bi", "Bi"], "positions_angstrom": [[-4.538, 2.305, 5.5], [-9.878, 2.305, 5.5], [-15.217, 2.305, 5.5], [-20.556, 2.305, 5.5], [-25.896, 2.305, 5.5], [-0.801, 4.63, 5.5], [-6.14, 4.63, 5.5], [-11.48, 4.63, 5.5], [-16.819, 4.63, 5.5], [-22.159, 4.63, 5.5], [-4.352, 0.438, 5.651], [-9.691, 0.438, 5.651], [-15.03, 0.438, 5.651], [-20.37, 0.438, 5.651], [-25.709, 0.438, 5.651], [-0.987, 2.763, 5.651], [-6.327, 2.763, 5.651], [-11.666, 2.763, 5.651], [-17.006, 2.763, 5.651], [-22.345, 2.763, 5.651], [-1.743, 2.358, 6.988], [-7.082, 2.358, 6.988], [-12.422, 2.358, 6.988], [-17.761, 2.358, 6.988], [-23.1, 2.358, 6.988], [-3.597, 0.033, 6.988], [-8.936, 0.033, 6.988], [-14.276, 0.033, 6.988], [-19.615, 0.033, 6.988], [-24.954, 0.033, 6.988], [-2.046, 0.701, 6.983], [-7.385, 0.701, 6.983], [-12.724, 0.701, 6.983], [-18.064, 0.701, 6.983], [-23.403, 0.701, 6.983], [-3.294, 3.026, 6.983], [-8.633, 3.026, 6.983], [-13.973, 3.026, 6.983], [-19.312, 3.026, 6.983], [-24.652, 3.026, 6.983], [-1.012, 2.736, 8.359], [-6.351, 2.736, 8.359], [-11.69, 2.736, 8.359], [-17.03, 2.736, 8.359], [-22.369, 2.736, 8.359], [-4.328, 0.411, 8.359], [-9.667, 0.411, 8.359], [-15.007, 0.411, 8.359], [-20.346, 0.411, 8.359], [-25.686, 0.411, 8.359], [-0.838, 0.006, 8.622], [-6.178, 0.006, 8.622], [-11.517, 0.006, 8.622], [-16.856, 0.006, 8.622], [-22.196, 0.006, 8.622], [-4.501, 2.331, 8.622], [-9.841, 2.331, 8.622], [-15.18, 2.331, 8.622], [-20.52, 2.331, 8.622], [-25.859, 2.331, 8.622], [-1.837, 2.336, 10.042], [-7.172, 2.338, 10.041], [-12.519, 2.334, 10.029], [-17.856, 2.332, 10.038], [-23.196, 2.332, 10.036], [-3.506, 0.012, 10.041], [-8.839, 0.01, 10.037], [-14.187, 0.009, 10.033], [-19.522, 0.006, 10.036], [-24.864, 0.008, 10.042], [-1.644, 0.407, 10.313], [-6.978, 0.411, 10.312], [-12.325, 0.412, 10.294], [-17.657, 0.406, 10.31], [-23.0, 0.406, 10.299], [-3.705, 2.736, 10.314], [-9.039, 2.734, 10.308], [-14.377, 2.735, 10.306], [-19.713, 2.731, 10.3], [-25.061, 2.732, 10.315], [-4.419, 2.365, 11.694], [-9.765, 2.359, 11.679], [-15.096, 2.356, 11.679], [-20.433, 2.352, 11.675], [-25.778, 2.355, 11.693], [-0.924, 0.032, 11.69], [-6.266, 0.04, 11.695], [-11.609, 0.032, 11.668], [-16.94, 0.03, 11.686], [-22.28, 0.027, 11.673], [-4.716, 0.708, 11.712], [-10.062, 0.701, 11.694], [-15.386, 0.698, 11.694], [-20.729, 0.694, 11.683], [-26.073, 0.697, 11.703], [-0.632, 3.024, 11.707], [-5.969, 3.033, 11.712], [-11.317, 3.026, 11.684], [-16.643, 3.023, 11.7], [-21.984, 3.019, 11.681], [-3.648, 2.782, 13.02], [-9.016, 2.772, 13.017], [-14.326, 2.768, 13.01], [-19.669, 2.762, 13.005], [-25.018, 2.761, 13.027], [-1.688, 0.447, 13.022], [-7.038, 0.455, 13.02], [-12.385, 0.443, 12.995], [-17.692, 0.442, 13.022], [-23.044, 0.434, 13.003], [-3.475, 4.643, 13.182], [-8.824, 4.645, 13.19], [-14.169, 4.641, 13.162], [-19.493, 4.634, 13.156], [-24.822, 4.63, 13.2], [-1.861, 2.314, 13.191], [-7.219, 2.319, 13.185], [-12.54, 2.322, 13.165], [-17.891, 2.306, 13.199], [-23.22, 2.31, 13.147], [-30.774, 6.031, 16.106], [-26.893, 4.036, 16.009], [-23.056, 6.696, 16.205], [-19.301, 4.706, 16.244], [-15.517, 7.333, 16.078], [-11.571, 5.341, 16.097], [-34.509, 3.385, 16.231], [-31.922, 3.644, 17.782], [-28.146, 6.285, 17.631], [-24.388, 4.302, 17.736], [-20.529, 6.972, 17.848], [-16.689, 4.946, 17.761], [-12.912, 7.6, 17.657], [-35.774, 5.654, 17.817], [-33.105, 6.106, 20.239], [-29.291, 4.112, 20.239], [-25.477, 6.77, 20.239], [-21.663, 4.777, 20.239], [-17.849, 7.434, 20.239], [-14.035, 5.441, 20.239], [-10.221, 3.448, 20.239], [-30.562, 6.327, 21.852], [-26.748, 4.334, 21.852], [-22.934, 6.991, 21.852], [-19.12, 4.998, 21.852], [-15.306, 7.656, 21.852], [-11.493, 5.663, 21.852], [-34.376, 3.67, 21.852], [-31.833, 3.891, 24.25], [-28.019, 6.548, 24.25], [-24.206, 4.555, 24.25], [-20.392, 7.213, 24.25], [-16.578, 5.22, 24.25], [-12.764, 7.877, 24.25], [-35.647, 5.884, 24.25], [-33.105, 6.106, 25.863], [-29.291, 4.112, 25.863], [-25.477, 6.77, 25.863], [-21.663, 4.777, 25.863], [-17.849, 7.434, 25.863], [-14.035, 5.441, 25.863], [-10.221, 3.448, 25.863]]}, "run_times": ["search of a film's placings with PET-MAD (162 atoms): 112 s on 16 vCPUs (AMD EPYC).", "r²SCAN+rVV10 relaxation of a slab, 5 runs (42 to 162 atoms): 77 to 612 s each on 16 vCPUs (AMD EPYC, Intel Xeon).", "r²SCAN+rVV10 relaxation of a joined cell (162 atoms): 287 s on 16 vCPUs (AMD EPYC).", "r²SCAN+rVV10 relaxation of a bare slab, 2 runs (120 atoms): 66 to 112 s each on 16 vCPUs (AMD EPYC).", "r²SCAN+rVV10 relaxation of a bare film in the DFT code, 2 runs (42 atoms): 49 to 96 s each on 16 vCPUs (AMD EPYC).", "r²SCAN+rVV10 single point of a crystal (12 atoms): 5 s on 16 vCPUs (AMD EPYC).", "HSE06 single point of a crystal (12 atoms): 11 s on 16 vCPUs (AMD EPYC).", "r²SCAN+rVV10 single point of a joined cell (162 atoms): 68 s on 16 vCPUs (AMD EPYC)."]}